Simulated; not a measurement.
{"material": "amorphous SiO₂/largely crystalline HfO₂ with an oxide layer of 75% Ti and 25% Li", "family": "dipole layers between amorphous silica and largely crystalline hafnia", "design": {"dopant": "Li", "codopant": "Ti", "share": 75}, "added_cations_1e14_per_cm2": {"Li": 1.81, "Ti": 5.44}, "method": "Learned potentials made this structure. NEP89 quenched the two films, and PET-MAD relaxed them, and then, with every mass set to 25 u, melted the middle of the stack at 5000 K, held it at 3200 K for 4.5 ps, cooled it to 1400 K in 9 ps and then to 100 K, and relaxed it. r²SCAN at 500 eV (PAW, Γ point, dipole correction) then relaxed it for up to 12 steps, towards 0.12 eV/Å. Atoms tagged 0 stayed where the potentials put them, and those tagged 2 moved as one body. The undoped stacks' and crystalline oxides' values were calculated beforehand in the DFT code, with the same PAW files. A threshold shift is the vacuum step of a blank, which is the same stack with a layer of HfO₂, less this stack's.", "check_against_measurements": "This method missed its check: for six elements, differences between mean shifts were 0.32 V off, where 0.25 was allowed and predicting no change gives 0.44. That supports a large change's direction, and not its size. The other quantities are unchecked. No measured shift was compared for Li. Measured with Ti alone, in other stacks: about +0.25 V for 1 nm of its oxide (Maeng et al., Applied Physics Letters 96, 082905, 2010).", "limits": "There is no silicon channel, gate metal or fixed charge, and the layer was put at the interface by hand. The potentials have no explicit long-range electrostatics. PET-MAD's energies favour large dipoles more than r²SCAN's do, so it probably exaggerates differences between layers. The slab's free faces can set its gap. The melt's height is fixed by an assumed volume for each oxide, which the added thickness mostly repeats.", "note": "This is one small glass. Its step scatters from glass to glass by 0.6 to 1.2 V, depending on the layer, so only the mean of many is a prediction. A state's shares are as the DFT code divides it among the atoms, and another division would give other shares.", "zero_of_the_shifts": "The blank only adds HfO₂ to HfO₂, which should shift nothing, yet its vacuum step lies 0.26 ± 0.05 V from that of the stack with no layer, for an unknown cause. So the zero of these shifts is unsure by about that much, and those from the blank were mostly more negative than the measured ones.", "threshold_shift_of_all_cells_V": {"mean": -0.454, "standard_error": 0.077, "cells": 128, "mean_from_the_stack_with_no_layer": -0.189}, "r2SCAN": {"vacuum_step_hafnia_less_silica_eV": -0.312, "slab_gap_eV": 2.918, "highest_filled_state_shares": {"Si": 0.0, "O": 0.95, "Hf": 0.05, "Li": 0.0, "Ti": 0.0}, "lowest_empty_state_shares": {"Si": 0.01, "O": 0.22, "Hf": 0.02, "Li": 0.0, "Ti": 0.74}, "threshold_shift_V": -1.161, "largest_force_left_eV_per_angstrom": 0.113, "dopants": {"Li": {"effective_coordination_number": 3.66, "oxygen_bond_angstrom": 2.038, "share_of_its_oxygens_on_Si": 0.62, "share_of_its_oxygens_on_Hf": 0.25}, "Ti": {"effective_coordination_number": 4.21, "oxygen_bond_angstrom": 1.855, "share_of_its_oxygens_on_Si": 0.3, "share_of_its_oxygens_on_Hf": 0.5}}, "Si_O_Si_bridges": 44, "oxygens_on_one_Si": 8, "O_O_bonds": 0}, "structure_from_the_learned_potentials": {"cell_angstrom": [10.5, 10.5, 29.0], "elements": "Si Si O O O O O Si O O Si O O O Si O O O Si O O Si Si O O O O Si O O O O Si O Si O Si O Si O O O O O Si O Si Si Si O O Si Si O O O O O O Si O O O O O Si O Si Si O Si O O O O Hf O Hf Hf Hf O O O O O O Hf Hf Hf O O O Hf Hf Hf O O O O O Hf O O O O Hf Hf O O Hf O Hf O O O Hf Hf O O O Hf Hf O O Hf O Hf Hf O Hf O Hf O O O O O O O O O O O O O O O Li O Ti O O Ti O O O Ti Ti Li Ti O Ti O O O", "tags": "000111010100000011001001000110110001111011011111100000000101101100010110222122122112112112122112112122221111222212121212121111222122111111112222111111111111111111111", "positions_angstrom": [[7.484, 8.54, 6.427], [7.099, 0.85, 6.415], [1.597, 6.34, 6.084], [7.362, 2.203, 11.011], [5.254, 3.881, 11.716], [8.54, 7.664, 12.799], [4.735, 9.194, 9.093], [1.404, 8.064, 11.396], [6.748, 2.186, 5.549], [9.482, 9.361, 14.37], [2.865, 2.581, 6.552], [6.34, 3.605, 7.66], [8.898, 7.745, 6.474], [1.711, 3.65, 6.115], [1.023, 4.974, 6.726], [5.766, 0.5, 7.315], [0.586, 4.521, 12.634], [7.663, 4.112, 12.638], [5.43, 6.338, 6.19], [4.28, 2.982, 5.912], [8.286, 10.322, 12.088], [6.027, 9.98, 8.566], [9.657, 0.68, 8.246], [10.378, 2.218, 11.559], [5.428, 6.012, 7.806], [2.886, 7.628, 8.041], [1.308, 4.886, 8.328], [4.423, 3.862, 13.102], [1.118, 6.652, 10.658], [9.919, 5.189, 6.534], [6.763, 0.04, 9.876], [10.074, 4.018, 16.645], [6.574, 5.019, 8.442], [10.076, 2.051, 9.04], [5.82, 3.424, 6.119], [1.679, 1.021, 10.134], [7.066, 0.629, 11.339], [0.436, 1.519, 14.95], [0.553, 3.686, 11.245], [6.456, 7.503, 5.761], [4.027, 1.656, 10.574], [10.159, 4.669, 10.268], [7.07, 8.876, 7.975], [2.066, 7.594, 12.836], [6.798, 3.69, 11.299], [6.838, 4.669, 10.005], [7.209, 4.163, 14.271], [4.185, 1.109, 12.134], [9.232, 9.13, 12.732], [3.097, 2.569, 8.151], [2.08, 8.963, 5.955], [1.762, 10.338, 6.786], [2.645, 7.499, 6.437], [8.332, 1.097, 7.435], [2.472, 10.2, 8.229], [7.482, 9.965, 5.615], [10.321, 6.966, 8.485], [2.471, 8.787, 10.425], [4.007, 6.961, 5.747], [0.505, 5.802, 9.423], [1.912, 9.591, 15.172], [2.395, 1.121, 6.031], [9.797, 10.347, 9.692], [2.033, 3.486, 10.551], [0.201, 0.15, 7.115], [9.241, 6.435, 7.364], [7.943, 5.784, 8.055], [0.095, 1.187, 10.313], [3.154, 8.936, 8.963], [0.14, 9.011, 11.853], [2.732, 2.214, 9.747], [5.884, 4.93, 5.463], [5.61, 4.253, 21.521], [5.612, 7.754, 21.514], [8.138, 0.76, 21.715], [0.489, 7.775, 19.19], [8.135, 7.758, 21.712], [4.354, 0.754, 23.098], [5.771, 0.942, 19.356], [9.603, 4.256, 23.11], [2.884, 7.75, 21.705], [1.169, 6.648, 17.382], [4.379, 5.88, 19.597], [0.363, 0.766, 21.517], [4.511, 2.568, 19.74], [1.62, 5.993, 19.847], [4.355, 4.252, 23.104], [0.224, 0.835, 19.056], [1.31, 2.888, 16.004], [5.644, 2.506, 23.478], [0.864, 9.279, 17.543], [0.359, 4.254, 21.527], [9.604, 7.757, 23.099], [8.054, 6.577, 18.296], [0.34, 4.186, 19.432], [3.204, 2.5, 23.533], [1.293, 9.604, 19.866], [9.658, 5.687, 19.087], [0.395, 9.508, 23.461], [3.22, 2.504, 16.241], [1.772, 9.504, 21.994], [0.361, 7.752, 21.516], [2.888, 0.757, 21.708], [3.205, 9.502, 23.519], [9.607, 2.62, 19.033], [3.135, 2.437, 18.321], [5.77, 4.232, 19.359], [6.572, 1.57, 17.622], [8.454, 6.012, 23.532], [9.607, 0.758, 23.101], [5.614, 0.764, 21.519], [1.768, 2.504, 22.007], [6.825, 6.154, 19.906], [5.643, 9.505, 23.466], [1.819, 4.067, 17.981], [7.02, 6.006, 22.003], [0.094, 10.32, 15.858], [8.135, 4.257, 21.724], [4.002, 6.512, 16.461], [3.205, 6.007, 23.529], [5.28, 7.728, 19.474], [7.022, 9.508, 22.002], [1.582, 2.354, 19.849], [6.227, 7.481, 17.723], [8.189, 2.658, 17.324], [6.956, 2.542, 19.954], [4.352, 7.751, 23.093], [1.767, 6.001, 22.006], [8.456, 9.507, 23.53], [3.047, 5.799, 18.088], [0.394, 6.008, 23.478], [7.02, 2.508, 22.009], [3.294, 4.988, 13.173], [7.336, 4.447, 17.953], [6.308, 9.514, 19.804], [3.779, 0.43, 18.653], [4.382, 4.145, 17.825], [4.238, 9.331, 16.698], [9.111, 8.173, 18.946], [3.84, 2.344, 13.157], [8.456, 2.506, 23.537], [5.643, 6.005, 23.47], [0.396, 2.504, 23.48], [2.884, 4.253, 21.721], [0.065, 6.489, 14.427], [7.739, 3.096, 15.334], [3.304, 8.054, 18.741], [4.768, 3.542, 16.07], [3.243, 10.398, 12.615], [2.827, 9.574, 17.81], [7.761, 5.655, 14.51], [6.872, 8.13, 15.254], [8.33, 7.391, 14.752], [1.457, 1.284, 17.532], [1.656, 4.793, 15.252], [5.544, 4.069, 14.305], [2.939, 9.054, 13.83], [1.605, 5.656, 13.632], [9.029, 5.692, 12.731], [5.091, 7.88, 16.043], [9.041, 6.833, 16.472], [0.1, 5.769, 16.19], [9.42, 0.764, 17.322], [5.736, 0.614, 12.268], [4.391, 8.226, 14.313]]}, "structure_after_r2SCAN": {"cell_angstrom": [10.5, 10.5, 29.0], "elements": "Si Si O O O O O Si O O Si O O O Si O O O Si O O Si Si O O O O Si O O O O Si O Si O Si O Si O O O O O Si O Si Si Si O O Si Si O O O O O O Si O O O O O Si O Si Si O Si O O O O Hf O Hf Hf Hf O O O O O O Hf Hf Hf O O O Hf Hf Hf O O O O O Hf O O O O Hf Hf O O Hf O Hf O O O Hf Hf O O O Hf Hf O O Hf O Hf Hf O Hf O Hf O O O O O O O O O O O O O O O Li O Ti O O Ti O O O Ti Ti Li Ti O Ti O O O", "tags": "000111010100000011001001000110110001111011011111100000000101101100010110222122122112112112122112112122221111222212121212121111222122111111112222111111111111111111111", "positions_angstrom": [[7.484, 8.54, 6.427], [7.099, 0.85, 6.415], [1.597, 6.34, 6.084], [7.415, 2.324, 10.957], [5.325, 3.947, 11.727], [8.572, 7.881, 12.703], [4.735, 9.194, 9.093], [1.394, 8.111, 11.371], [6.748, 2.186, 5.549], [9.484, 9.62, 14.29], [2.865, 2.581, 6.552], [6.34, 3.605, 7.66], [8.898, 7.745, 6.474], [1.711, 3.65, 6.115], [1.023, 4.974, 6.726], [5.766, 0.5, 7.315], [0.678, 4.489, 12.675], [7.742, 4.273, 12.613], [5.43, 6.338, 6.19], [4.28, 2.982, 5.912], [8.36, 10.505, 11.993], [6.027, 9.98, 8.566], [9.657, 0.68, 8.246], [10.418, 2.204, 11.559], [5.428, 6.012, 7.806], [2.886, 7.628, 8.041], [1.308, 4.886, 8.328], [4.487, 3.956, 13.105], [1.055, 6.686, 10.679], [9.919, 5.189, 6.534], [6.762, 0.111, 9.845], [10.204, 4.416, 16.564], [6.574, 5.019, 8.442], [10.076, 2.051, 9.04], [5.82, 3.424, 6.119], [1.719, 1.048, 10.113], [7.097, 0.76, 11.282], [0.562, 1.824, 14.932], [0.581, 3.684, 11.284], [6.456, 7.503, 5.761], [4.089, 1.78, 10.528], [10.177, 4.662, 10.3], [7.07, 8.876, 7.975], [2.124, 7.66, 12.77], [6.864, 3.8, 11.302], [6.845, 4.757, 10.0], [7.269, 4.412, 14.226], [4.246, 1.248, 12.086], [9.283, 9.331, 12.671], [3.097, 2.569, 8.151], [2.08, 8.963, 5.955], [1.762, 10.338, 6.786], [2.645, 7.499, 6.437], [8.332, 1.097, 7.435], [2.472, 10.2, 8.229], [7.482, 9.965, 5.615], [10.321, 6.966, 8.485], [2.478, 8.783, 10.405], [4.007, 6.961, 5.747], [0.495, 5.796, 9.435], [1.743, 9.808, 14.818], [2.395, 1.121, 6.031], [9.843, 10.338, 9.67], [2.042, 3.516, 10.546], [0.201, 0.15, 7.115], [9.241, 6.435, 7.364], [7.943, 5.784, 8.055], [0.133, 1.189, 10.301], [3.154, 8.936, 8.963], [0.217, 9.152, 11.838], [2.75, 2.258, 9.744], [5.884, 4.93, 5.463], [5.77, 4.826, 21.396], [5.772, 8.327, 21.39], [8.297, 1.333, 21.591], [0.646, 8.287, 19.01], [8.294, 8.331, 21.588], [4.513, 1.326, 22.974], [5.921, 1.484, 19.252], [9.763, 4.829, 22.986], [3.043, 8.323, 21.581], [1.287, 7.09, 17.2], [4.536, 6.419, 19.435], [0.523, 1.339, 21.392], [4.681, 3.133, 19.669], [1.777, 6.545, 19.705], [4.515, 4.824, 22.979], [0.337, 1.41, 19.042], [1.426, 3.227, 15.965], [5.803, 3.078, 23.354], [1.108, 9.694, 17.347], [0.519, 4.827, 21.403], [9.763, 8.33, 22.975], [8.177, 7.128, 18.15], [0.498, 4.759, 19.321], [3.364, 3.072, 23.408], [1.436, 10.156, 19.704], [9.808, 6.238, 18.916], [0.555, 10.081, 23.337], [3.344, 2.913, 16.171], [1.932, 10.077, 21.87], [0.521, 8.325, 21.392], [3.047, 1.33, 21.583], [3.364, 10.074, 23.395], [9.757, 3.186, 18.98], [3.288, 2.963, 18.272], [5.909, 4.789, 19.227], [6.627, 2.127, 17.477], [8.614, 6.585, 23.407], [9.767, 1.33, 22.977], [5.774, 1.337, 21.394], [1.927, 3.077, 21.882], [6.981, 6.726, 19.771], [5.803, 10.078, 23.341], [1.966, 4.57, 17.881], [7.179, 6.579, 21.879], [0.117, 10.629, 15.757], [8.295, 4.83, 21.6], [4.153, 7.031, 16.36], [3.365, 6.579, 23.405], [5.428, 8.28, 19.364], [7.182, 10.081, 21.878], [1.734, 2.937, 19.772], [6.358, 8.09, 17.603], [8.312, 3.153, 17.338], [7.15, 3.094, 19.787], [4.512, 8.324, 22.969], [1.927, 6.574, 21.882], [8.616, 10.08, 23.406], [3.19, 6.288, 17.945], [0.554, 6.581, 23.353], [7.179, 3.08, 21.884], [3.352, 5.076, 13.095], [7.474, 4.996, 17.829], [6.489, 10.069, 19.689], [3.99, 0.977, 18.581], [4.531, 4.639, 17.692], [4.172, 9.9, 16.48], [9.283, 8.718, 18.722], [3.902, 2.439, 13.153], [8.615, 3.079, 23.413], [5.803, 6.578, 23.346], [0.555, 3.076, 23.356], [3.044, 4.826, 21.597], [0.034, 6.588, 14.222], [7.913, 3.453, 15.314], [3.476, 8.599, 18.652], [5.063, 3.657, 16.097], [3.248, 10.547, 12.43], [2.956, 10.13, 17.789], [7.665, 5.96, 14.414], [6.898, 8.549, 15.093], [8.292, 7.672, 14.63], [1.615, 1.77, 17.544], [1.801, 5.168, 15.221], [5.62, 4.194, 14.284], [2.918, 9.238, 13.656], [1.672, 5.782, 13.53], [9.136, 5.919, 12.756], [5.147, 8.438, 15.93], [9.125, 7.242, 16.295], [0.192, 6.142, 16.062], [9.576, 1.221, 17.327], [5.792, 0.75, 12.238], [4.445, 8.588, 14.198]]}, "run_times": ["melt and quench of 2 cells with the learned potential PET-MAD, 64 runs (165 atoms): 2,270 to 5,485 s each on 4 vCPUs (AMD EPYC, Intel Xeon).", "r²SCAN relaxation, 128 runs (165 atoms): 124 to 843 s each on 16 vCPUs (AMD EPYC, Intel Xeon).", "HSE06 single point, 4 runs (165 atoms): 485 to 1,230 s each on 16 vCPUs (AMD EPYC, Intel Xeon)."]}